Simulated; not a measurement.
{"formula": "Zn2SiO4", "space_group": "I-42d", "property": "point defect", "of": {"defect": "O vacancy"}, "method": {"name": "DD-RSH-CAM supercell at one k-point, with the atoms held where r²SCAN left them after a search in PBEsol, and corrected for its size", "program": "VASP 6.6.1, with our DFT code for the band gap and the permittivities, and pydefect 0.10.1 for the correction", "known_error": "Seven anion vacancies' levels were 0.2 eV from measured ones on average."}, "notes": ["Charges from +2 to 0 were calculated, in a supercell of 56 atoms whose images lie 9.5 Å apart. There, at one mean-value k-point, away from Γ, VASP relaxed eight defect structures with PBEsol, and then, with r²SCAN, the best at each charge that the defect held. A relaxation stops, often at its first step in the second functional, once it is predicted to gain under 4 meV more in the first or 8 meV in the second, and that gain is counted. One that runs out of steps may have up to 50 meV left. The size correction (after Kumagai and Oba) uses a static permittivity of 8.8 to 9.0 by axis.", "Only the nearest neighbours are listed, so longer bonds may be left out.", "In our tests on nine oxides of Zn, Cd or main-group metals, DD-RSH-CAM's gap was always wider than the measured one, by 0.7 eV on average. So this gap may be too wide, and levels may lie nearer one edge or both than is given.", "The remaining notes are on the crystal's structure and ground state.", "The measured crystal that matches it was made under high pressure, and may be only metastable at normal pressure.", "A real form can lie above another if it is made at high pressure or temperature. DFT can also misrank two forms, as r²SCAN puts rutile above anatase, and hcp Co above bcc.", "The gap in r²SCAN is typically 20 to 30% too narrow, by our tests."], "caution": "Some of these results are doubtful; see the notes after them.", "structure": {"cell": {"a": 7.013, "c": 6.441}, "sites": [["Zn", "8d", 0.3438, 0.25, 0.125], ["Si", "4a", 0, 0, 0], ["O", "16e", 0.0151, 0.693, 0.3921]], "relaxed_in": "r²SCAN", "starting_structure": "a measured one from the Crystallography Open Database"}, "values": {"host_band_gap_eV": 6.82, "stable_charges": [2, 0], "further_charges_may_be_stable": true, "transition_levels": [{"charges": "+2/0", "above_valence_band_eV": 4.55, "below_conduction_band_eV": 2.27}]}, "ground_state": {"method": "r²SCAN", "program": "our DFT code", "energy_above_hull_meV_per_atom": 16, "magnetic_order": "none"}, "notes_on_the_results": {"notes": ["VASP then ran DD-RSH-CAM on three of the defect's structures and on the perfect cell, with the atoms held. Those are the states that were stable in r²SCAN or might become so, and the hybrid hasn't tested any other charge. The valence-band top is the perfect cell's highest level, moved by r²SCAN's step from its k-point to the true top, and the gap of 6.8 eV is DD-RSH-CAM's by our DFT code. DD-RSH-CAM's share of exact exchange falls from 100% at short range to 31% at long range, which is the inverse of the crystal's electronic permittivity, and is half way between at 0.3 Å.", "As the Fermi level rises through the gap, the defect's charge goes from +2 to 0. (+2/0) lies 4.55 eV above the valence-band top and 2.27 eV below the conduction-band bottom. It takes more than one electron at once (negative U), and there the charge +1 lies 0.45 eV higher. No negative state was found to be stable in the gap.", "Counting from the valence-band top, the study from r²SCAN's energies, in HSE06's gap of 4.7 eV, has (+2/0) at 2.81 eV. That puts (+2/0) 1.93 eV below HSE06's conduction-band bottom.", "At a charge of +2, one Si atom nearby moves 1.0 Å away from the site, and then has 4 O at 1.61 to 1.82 Å. At a charge of 0, its nearest Si (at first 1.64 Å away) moves about 0.15 Å inwards, and its 2 nearest Zn (at first 1.96 Å away) move about 0.3 Å inwards.", "At a charge of 0, DD-RSH-CAM leaves a force of 1.1 eV/Å, net of any in the perfect cell, on an atom, so that state might gain up to some tenths of an eV by relaxing.", "No run was made at a negative charge, since the search stops where PBEsol shows no level of the defect's own for more electrons, so such a state isn't ruled out.", "The remaining notes are on the crystal's structure and ground state.", "The crystal lies 16 meV per atom above another structure of this formula, a measured one (COD 9007627) in space group R-3."]}, "run_times": {"this_property": ["Our DFT code, r²SCAN DFPT permittivity and Born charges with their ground state (14 atoms, 4×4×4 k-mesh, further k-points of its own for the field's response): 10 s on 16 vCPUs (AMD EPYC).", "Our DFT code, RPA@r²SCAN dielectric matrix at one q-point with its ground state (14 atoms, 4 k-points, 661 empty bands, 150 eV screening cutoff): 16 s on 16 vCPUs (AMD EPYC).", "Our DFT code, DD-RSH-CAM single point (14 atoms, 32 k-points): 24 s on 16 vCPUs (AMD EPYC).", "Our DFT code, DD-RSH-CAM's screened stand-in single point with band energies (14 atoms, 32 k-points, bands at 1 k-point): 30 s on 16 vCPUs (AMD EPYC).", "Our DFT code, r²SCAN single point (14 atoms, 4×4×4 k-mesh): 8 s on 4 vCPUs (AMD EPYC).", "Our DFT code, HSE06 single point with band energies (14 atoms, 32 k-points, bands at 1 k-point): 18 s on 16 vCPUs (AMD EPYC).", "Our DFT code, r²SCAN single point with band energies (14 atoms, 5×5×5 k-mesh, bands at 4 k-points): 11 s on 4 vCPUs (AMD EPYC).", "Our DFT code, r²SCAN DFPT Γ-point phonons, permittivity and Born charges with their ground state (14 atoms, 4×4×4 k-mesh, further k-points of its own for the field's response): 22 s on 16 vCPUs (AMD EPYC).", "pydefect, finite-size charge corrections, 8 runs: 1 to 3 s each on 4 vCPUs, summing to 17 s.", "Its runs, timed or not, include those on the perfect crystal, and the semilocal search for the defect's structures."]}}